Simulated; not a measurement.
{"formula": "Cs6HCl2F3", "space_group": "C2/m", "property": "spin–orbit splittings at the band edges", "method": {"name": "r²SCAN with spin–orbit coupling", "program": "dft", "known_error": "In our tests on 11 semiconductors with no atom heavier than tellurium, r²SCAN's split-off energies were typically 5% under the measured ones (in Carrier and Wei, arXiv:cond-mat/0403409), while its gaps are usually too narrow, and its spin splittings have had only one test against measurement (Sakano et al., arXiv:1205.3005)."}, "notes": ["The bands, and so the gap, were made self-consistent with spin–orbit coupling, with no atom moved.", "The crystal has an inversion, which with time reversal keeps every level twofold, so no band's spins are split.", "Coordinates of k are in the reciprocal axes of the conventional cell.", "The remaining notes are on the crystal's structure and ground state.", "The gap in r²SCAN+rVV10 is typically 20 to 30% too narrow, by our tests."], "values": {"r²SCAN_gap_without_the_coupling_eV": 3.71, "r²SCAN_gap_with_the_coupling_eV": 3.71, "valence_top_at": "zone-boundary point k = (0.5, 0.5, −0.5)", "conduction_bottom_at": "zone-boundary point k = (1, 0, 0)", "valence_spin_splitting_meV": 0, "valence_spin_splitting_coefficient_α_eV_Å": 0, "conduction_spin_splitting_meV": 0, "conduction_spin_splitting_coefficient_α_eV_Å": 0}, "structure": {"cell": {"a": 19.649, "b": 4.43, "c": 9.062, "beta": 104.81}, "sites": [["Cs", "4i", 0.1558, 0, 0.6088], ["Cs", "4i", 0.171, 0, 0.0584], ["Cs", "4i", 0.4914, 0, 0.2548], ["H", "2a", 0, 0, 0], ["Cl", "4i", 0.3325, 0, 0.6645], ["F", "2c", 0, 0, 0.5], ["F", "4i", 0.3329, 0, 0.162]], "relaxed_in": "r²SCAN+rVV10", "starting_structure": "a calculated one from the Alexandria database"}, "ground_state": {"method": "r²SCAN+rVV10", "program": "dft", "energy_above_hull_meV_per_atom": 39, "magnetic_order": "none"}, "notes_on_the_results": {"notes": ["Without the coupling, neither edge is a threefold level that lies clear of the other bands, so no split-off energy is given."]}, "run_times": {"this_property": ["r²SCAN single point, 2 runs (12 atoms): 11 s (24 k-points) and 27 s (108 k-points) on 4 vCPUs (Intel Xeon).", "r²SCAN single point with band energies, 2 runs (12 atoms, 24 k-points): 9 s (bands at 66 k-points) and 11 s (bands at 51 k-points) on 16 vCPUs (Intel Xeon).", "r²SCAN+SOC single point with band energies (12 atoms, 24 k-points, with a search for the band edges over many further k-points): 19 s on 16 vCPUs (Intel Xeon).", "Together these used 13 vCPU-minutes."]}}